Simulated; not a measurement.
{"formula": "GaCr3TiSe8", "space_group": "R3m", "property": "dielectric response", "method": {"name": "r²SCAN finite displacements for the vibrations and the Born charges, by forces and Berry phases, and PBEsol+U (U = 2.8 eV on Cr) perturbation theory for the electronic permittivity, at 0 K, in its magnetic order", "program": "dft", "known_error": "In our tests on magnetic insulators, nearly all with a U, PBEsol's electronic permittivity on its own structures was typically 17% above the measured one (17 crystals, whose mean errors ran from 5 to 40%), and in CrN, where it stood in as it does here, both permittivities were about 35% above those of one measured film."}, "notes": ["The indices and the reflectance, at normal incidence, hold well below the gap and above the vibrations, and the polarisability is by Clausius and Mossotti's relation. A single permittivity is a mean over directions, and the single index and the reflectance follow from the mean electronic permittivity. The principal indices are listed lowest first, and the birefringence is their spread.", "Tensors have x along a and y in the plane of a and b, and a Born tensor is that of the atom at its site's listed position, with a row for each direction of the field. An element's sites are numbered in the structure's order.", "The listed frequencies are harmonic, at Γ and transverse, with each degenerate set given once. Stability away from Γ wasn't calculated.", "The static permittivity is for a cell that keeps its shape, so it leaves out any part from a piezoelectric strain.", "The remaining notes are on the crystal's structure and ground state.", "r²SCAN can choose the wrong magnetic order, or give one to a crystal that really has none."], "caution": "Some of these results are doubtful; see the notes after them.", "values": {"static_permittivity": 15.3, "electronic_permittivity": 12.9, "ionic_permittivity": 2.46, "refractive_index": 3.59, "principal_refractive_indices": [3.526, 3.618, 3.618], "birefringence": 0.091, "reflectance_below_the_gap": 0.318, "electronic_polarisability_Å3_per_formula_unit": 54.1, "static_permittivity_tensor": [[15.6, 0, 0], [0, 15.6, 0], [0, 0, 14.8]], "electronic_permittivity_tensor": [[13.1, 0, 0], [0, 13.1, 0], [0, 0, 12.4]], "born_charges_e": [{"site": "Ga", "mean": 2.82, "tensor": [[2.71, 0, 0], [0, 2.71, 0], [0, 0, 3.03]]}, {"site": "Cr", "mean": 1.77, "tensor": [[2.55, -0.96, -0.33], [-0.96, 1.45, 0.19], [-0.18, 0.1, 1.32]]}, {"site": "Ti", "mean": 3.29, "tensor": [[2.73, 0, 0], [0, 2.73, 0], [0, 0, 4.41]]}, {"site": "Se1", "mean": -1.06, "tensor": [[-1.32, 0, 0], [0, -1.32, 0], [0, 0, -0.55]]}, {"site": "Se2", "mean": -1.99, "tensor": [[-1.72, 0, 0], [0, -1.72, 0], [0, 0, -2.52]]}, {"site": "Se3", "mean": -1.78, "tensor": [[-1.98, 0.28, -0.01], [0.28, -1.66, 0], [0.18, -0.1, -1.7]]}, {"site": "Se4", "mean": -1.01, "tensor": [[-0.85, -0.22, -0.33], [-0.22, -1.11, 0.19], [-0.29, 0.17, -1.09]]}], "infrared_active_frequencies_cm-1": [87, 104, 107, 124, 133, 136, 143, 151, 175, 178, 194, 219, 225, 232, 235, 242, 253, 259, 289, 305, 324], "permittivity_that_each_adds": [0.12, 0.01, 0.0, 0.19, 0.01, 0.0, 0.02, 0.01, 0.0, 0.0, 0.11, 0.01, 0.08, 0.05, 0.03, 0.0, 1.08, 0.53, 0.01, 0.08, 0.12], "other_optical_frequencies_cm-1": [90, 141, 235], "highest_polar_longitudinal_frequency_cm-1": 326}, "structure": {"cell": {"a": 7.411, "c": 17.917}, "sites": [["Ga", "3a", 0, 0, 0], ["Cr", "9b", 0.1587, 0.8413, 0.4576], ["Ti", "3a", 0, 0, 0.6002], ["Se", "3a", 0, 0, 0.3786], ["Se", "3a", 0, 0, 0.8647], ["Se", "9b", 0.153, 0.847, 0.7085], ["Se", "9b", 0.1675, 0.8325, 0.2026]], "relaxed_in": "r²SCAN", "starting_structure": "a guess, made by putting other elements into another crystal's structure, and relaxing or resizing it with learned potentials"}, "ground_state": {"method": "r²SCAN", "program": "dft", "energy_above_hull_meV_per_atom": 0, "magnetic_order": "antiferromagnetic", "kind_of_order_is_decided_in_this_method": false}, "notes_on_the_results": {"notes": ["Perturbation theory here doesn't take r²SCAN with spin, so the electronic permittivity is PBEsol+U's, on the same structure. HSE06 gave no electronic permittivity. The response to a field didn't converge with the k-points of our usual mesh, and no finer one was run. So PBEsol stood in for HSE06, with a U of 2.8 eV on Cr. In our tests PBEsol+U's value was 8 to 34% above HSE06's in seven magnets, and 81% in one with a narrow gap, so it doesn't compare well with another crystal's in HSE06.", "Of the 2.46 that the ions add to the mean permittivity, 1.08 comes from the vibration at 253 cm⁻¹ (kinetic energy 69% Cr and 23% Se) and 0.53 from that at 259 cm⁻¹ (49% Cr, 28% Se and 17% Ti). The lowest vibration that adds 0.1 or more is at 87 cm⁻¹ (68% Se, 15% Ti and 14% Cr), and adds 0.12. The polar vibrations' mean frequency, weighted by what each adds and taken over inverse squares, is 196 cm⁻¹.", "The lowest optical vibration's kinetic energy is 68% Se, 15% Ti and 14% Cr, and the highest one's 43% Ti, 29% Cr and 27% Se.", "With so narrow a gap the electronic permittivity can be far off.", "For comparison, the crystal was relaxed again and calculated wholly in PBEsol, with a U of 2.8 eV on Cr. Its volume there is 2.2% smaller. Its gap on the k-mesh is then 0.53 eV. That gives a mean electronic permittivity of 13.17 and a static one of 15.0, with the lowest vibration at 81 cm⁻¹. That relaxation, and any run in PBEsol with phonons or Berry phases, count in this record's times, but not in its values.", "The remaining notes are on the crystal's structure and ground state.", "The magnetic order is undecided, since the lowest states are too close to rank with confidence.", "The gap depends on the order: in r²SCAN and on the same k-points, another state, with a net moment of 9.0 μB per formula unit, has a gap that is 0.47 eV narrower.", "Without a U, the gap in r²SCAN of a compound with moments on an open d shell can be several times too narrow."]}, "run_times": {"this_property": ["r²SCAN finite-difference Γ-point phonons with their ground state (26 atoms, 108 k-points, spin-polarised): 28 min on 16 vCPUs (AMD EPYC).", "r²SCAN single point with Berry-phase polarisation, 21 runs (26 atoms, 5×5×5 k-mesh, spin-polarised): 43 s to 3.3 min each on 16 vCPUs (AMD EPYC), summing to 41 min.", "HSE06 single point (26 atoms, 25 k-points, spin-polarised): 1.8 min on 16 vCPUs (AMD EPYC).", "HSE06 DFPT permittivity and Born charges with their ground state (26 atoms, 25 k-points, spin-polarised): 1.7 h on 32 vCPUs (AMD EPYC).", "PBEsol+U single point (26 atoms, 25 k-points, spin-polarised): 23 s on 4 vCPUs (AMD EPYC).", "PBEsol+U single point, 3 runs (26 atoms, spin-polarised): from 20 s (128 k-points) to 31 s (108 k-points) on 16 vCPUs (AMD EPYC), summing to 76 s.", "PBEsol+U single point with band energies, 4 runs (26 atoms, 108 k-points, spin-polarised): from 21 s (bands at 3 k-points) to 67 s (bands at 46 k-points) on 16 vCPUs (AMD EPYC), summing to 3.0 min.", "PBEsol+U DFPT permittivity and Born charges with their ground state (26 atoms, 108 k-points, further k-points of its own for the field's response, spin-polarised): 7.5 min on 16 vCPUs (AMD EPYC).", "PBEsol+U relaxation (26 atoms, 32 k-points, spin-polarised, 7 steps): 37 s on 16 vCPUs (AMD EPYC).", "PBEsol+U DFPT Γ-point phonons, permittivity and Born charges with their ground state (26 atoms, 108 k-points, further k-points of its own for the field's response, spin-polarised): 14 min on 16 vCPUs (AMD EPYC).", "Together these used 81 vCPU-hours."]}}